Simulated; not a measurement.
{"material": "amorphous Ge₃₄Te₃₅Se₃₁", "nominal_atomic_percent": {"Ge": 34.0, "Se": 31.0, "Te": 35.0}, "how_its_cells_were_made": "A learned potential (a NEP) cooled 6 melts of about 100 atoms (starting temperature 1200 K) at 0.7 K/ps, under 0.3 GPa, and another, PET-MAD, annealed them. VASP, in r²SCAN+rVV10 without spin, then relaxed each glass's atoms and volume at 0 K. The melts were cooled under a load, which was chosen to bring six trial glasses near their measured densities. So fast a quench leaves more disorder than a real glass has, and the composition may really crystallise or unmix.", "cells": 6, "density": {"method": "The volume that VASP's r²SCAN+rVV10 gave after the learned potential's quench.", "known_error": "It was about 4% under the measured density in 32 chalcogenide glasses and films.", "g_per_cm3": 4.91}, "thermal_conductivity": {"method": "Calculated by the harmonic theory of Allen and Feldman, in r²SCAN+rVV10 without spin, by our plane-wave PAW DFT code. That relaxed each cell's atoms again at its volume, to 0.003 eV/Å, and found its force constants by perturbation theory, at 300 eV and Γ. They were interpolated to 4×4×4 wavevectors, with the long-ranged forces of the Born charges. A mode's diffusivity sums its couplings to the others by the heat flux, and we gave that sum's delta function a Gaussian's standard deviation of 0.34 meV, which is four spacings of the lower half of the modes. The modes have Bose–Einstein statistics, and the structure is frozen at every temperature. Anharmonicity, the long free paths of sound waves, any electrons' heat and a film's interfaces are left out.", "known_error": "It usually reads low, and it failed its check on changes. For about 35 chalcogenide glasses and films at room temperature, it gave a median of about 0.75 of the measured value, and 0.6 to 1.15 for eight in ten. Most bulk selenides read about 0.7, as did Ge₂Sb₂Te₅, the best-measured film, while one laboratory's films and two Te-rich glasses mostly read high. It followed the changes among bulk Ge–Ga–Se glasses, but among like tellurides it did worse than assuming none. Other temperatures are unchecked, and many such glasses soften or crystallise below 600 K.", "numerical_tests": "In tests on about ten chalcogenide cells, another k-point moved the value at 300 K by up to 4%, and the recommended 500 eV by about 1% at most. Leaving out the Born charges' forces lowered it by 2 to 6%. VASP's force constants, with our own sum, gave 7% more in one cell. Twice the atoms moved GeSe₂'s by −1 ± 3%.", "at_300_k_w_per_m_k": 0.138, "its_standard_error_over_the_cells": 0.002, "by_cell_at_300_k_w_per_m_k": {"1": 0.137, "2": 0.14, "3": 0.143, "4": 0.129, "5": 0.142, "6": 0.136}, "thermal_diffusivity_at_300_k_mm2_per_s": 0.11, "by_temperature_w_per_m_k": {"100 K": 0.127, "150 K": 0.133, "200 K": 0.136, "250 K": 0.137, "300 K": 0.138, "400 K": 0.139, "500 K": 0.139, "600 K": 0.139}}, "minimum_thermal_conductivity": {"method": "Cahill and Pohl's formula, for comparison, with the speeds of sound from Voigt's averages of VASP's r²SCAN+rVV10 elastic constants. For those a learned potential proposed how the ions follow a strain.", "known_error": "It reads high. For about 35 chalcogenides, the value at 300 K was a median 1.3 times the measured one, and 1.1 to 2.1 for eight in ten. Such cells' Young's moduli average about 14% under the measured ones, so the speeds are probably a little low.", "longitudinal_and_transverse_speeds_km_per_s": [2.3, 1.27], "at_300_k_w_per_m_k": 0.27, "at_high_temperature_w_per_m_k": 0.27}, "thermodynamics": {"method": "Our harmonic sums over the same r²SCAN+rVV10 modes of our DFT code, at constant volume.", "known_error": "They weren't checked against measurements. They leave out anharmonicity, expansion, the glass transition and the configurational entropy.", "heat_capacity_j_per_g_k": {"100 K": 0.195, "150 K": 0.227, "200 K": 0.242, "250 K": 0.25, "300 K": 0.254, "400 K": 0.259, "500 K": 0.262, "600 K": 0.263}, "vibrational_entropy_at_300_k_j_per_k_and_mole_of_atoms": 43.5, "zero_point_energy_mev_per_atom": 24.1}, "vibrations": {"method": "Our sums over the same harmonic r²SCAN+rVV10 modes and Allen–Feldman diffusivities of our DFT code, with the cells pooled. A participation ratio is 1 where all atoms share a mode's energy equally.", "known_error": "They weren't checked against measurements. In four cells of various glasses, VASP's wavenumbers agreed within about 5 cm⁻¹ (root mean square). So small a cell describes the lowest band poorly, and overstates a localised mode's participation ratio.", "columns": ["per cent of the modes", "their mean diffusivity in mm²/s", "per cent of the conductivity at 300 K", "their mean participation ratio at Γ", "per cent of the infrared intensity at Γ, by the Born charges of every cell"], "by_wavenumber_per_cm": {"0 to 20": [2.5, 0.477, 11.3, 0.31, 0.2], "20 to 40": [9.5, 0.278, 24.8, 0.43, 2.0], "40 to 60": [12.4, 0.196, 23.0, 0.44, 3.3], "60 to 80": [13.2, 0.143, 17.8, 0.44, 5.2], "80 to 100": [11.0, 0.102, 10.5, 0.4, 5.8], "100 to 120": [6.7, 0.071, 4.4, 0.29, 5.7], "120 to 140": [4.5, 0.031, 1.3, 0.17, 6.0], "140 to 160": [5.6, 0.024, 1.2, 0.16, 6.4], "160 to 180": [5.7, 0.021, 1.1, 0.14, 6.9], "180 to 200": [3.8, 0.013, 0.4, 0.09, 5.8], "200 to 220": [4.5, 0.02, 0.8, 0.1, 10.0], "220 to 240": [6.4, 0.025, 1.4, 0.12, 13.8], "240 to 260": [5.3, 0.025, 1.1, 0.13, 12.7], "260 to 280": [4.5, 0.017, 0.6, 0.09, 8.5], "280 to 300": [3.5, 0.011, 0.3, 0.07, 5.8], "300 to 320": [1.0, 0.005, 0.0, 0.04, 2.0]}}, "dielectric_response": {"method": "Perturbation theory in r²SCAN+rVV10 by our DFT code, on one shifted k-point, with the ions' part from the harmonic modes at Γ. One soft mode can dominate that part in a cell, so these are medians over every cell.", "known_error": "These weren't checked against measurements, and defect levels in a quenched cell's gap can inflate them. In 99 chalcogenide cells the electronic constant was a median 6% above that of a method in VASP, and the static one 9%. In cells 1, 2, 3, 4 and 5, the program warned that the k-points may be too few for this response.", "electronic_dielectric_constant": 10.9, "static_dielectric_constant": 18.7, "mean_born_charges_e": {"Ge": 2.24, "Se": -1.69, "Te": -0.7}}, "run_times": ["r²SCAN+rVV10 relaxation, perturbation theory with a field and Allen–Feldman sums in our DFT code, 6 runs (100 atoms): 1,036 to 1,396 s each on 16 vCPUs (AMD EPYC)."]}